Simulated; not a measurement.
{"formula": "C15H12N2O2S", "space_group": "P2_1", "property": "spin–orbit splittings at the band edges", "method": {"name": "r²SCAN with spin–orbit coupling", "program": "dft", "known_error": "In our tests on 11 semiconductors with no atom heavier than tellurium, r²SCAN's split-off energies were typically 5% under the measured ones (in Carrier and Wei, arXiv:cond-mat/0403409), while its gaps are usually too narrow, and its spin splittings have had only one test against measurement (Sakano et al., arXiv:1205.3005)."}, "notes": ["The bands, and so the gap, were made self-consistent with spin–orbit coupling, with no atom moved.", "Coordinates of k are in the reciprocal axes of the conventional cell.", "The remaining notes are on the crystal's structure and ground state.", "In a crystal of molecules, the gap in r²SCAN+rVV10 was typically 35 to 45% narrower than by G₀W₀ in our tests."], "structure": {"cell": {"a": 9.818, "b": 6.312, "c": 10.353, "beta": 98.63}, "sites": [["C", "2a", 0.0217, 0, 0.1114], ["C", "2a", 0.0439, 0.7936, 0.763], ["C", "2a", 0.0576, 0.1785, 0.1896], ["C", "2a", 0.0922, 0.796, 0.4283], ["C", "2a", 0.1138, 0.4358, 0.9181], ["C", "2a", 0.1817, 0.7312, 0.7919], ["C", "2a", 0.2156, 0.5525, 0.8694], ["C", "2a", 0.2648, 0.5367, 0.4136], ["C", "2a", 0.29, 0.8466, 0.7401], ["C", "2a", 0.3104, 0.6411, 0.3091], ["C", "2a", 0.323, 0.3427, 0.4575], ["C", "2a", 0.4132, 0.549, 0.2485], ["C", "2a", 0.4243, 0.2517, 0.3959], ["C", "2a", 0.4578, 0.6012, 0.8617], ["C", "2a", 0.4684, 0.3548, 0.2907], ["H", "2a", 0.0108, 0.8209, 0.4871], ["H", "2a", 0.0195, 0.9325, 0.7026], ["H", "2a", 0.0465, 0.7725, 0.3264], ["H", "2a", 0.1011, 0.9096, 0.0735], ["H", "2a", 0.1427, 0.2985, 0.9785], ["H", "2a", 0.1647, 0.2254, 0.2121], ["H", "2a", 0.1602, 0.9339, 0.4361], ["H", "2a", 0.2695, 0.7938, 0.2751], ["H", "2a", 0.2883, 0.2643, 0.5397], ["H", "2a", 0.3758, 0.3728, 0.9642], ["H", "2a", 0.45, 0.6305, 0.1683], ["H", "2a", 0.4688, 0.1005, 0.4294], ["O", "2a", 0.1646, 0.6107, 0.4788], ["O", "2a", 0.2714, 1.0054, 0.6735], ["N", "2a", 0.3519, 0.4967, 0.9012], ["N", "2a", 0.4244, 0.7593, 0.771], ["S", "2a", 0.3798, 0.0393, 0.0737]], "relaxed_in": "r²SCAN+rVV10", "starting_structure": "a measured one from the Crystallography Open Database"}, "values": {"r²SCAN_gap_without_the_coupling_eV": 2.89, "r²SCAN_gap_with_the_coupling_eV": 2.89, "valence_top_at": "zone-boundary point k = (0.5, 0, 0)", "conduction_bottom_at": "near k = (0, 0.42, 0)", "valence_spin_splitting_meV": 0, "valence_spin_splitting_coefficient_α_eV_Å": "under 0.05", "conduction_spin_splitting_meV": 0}, "ground_state": {"method": "r²SCAN+rVV10", "program": "dft", "energy_above_hull_meV_per_atom": 210, "magnetic_order": "none"}, "notes_on_the_results": {"notes": ["Without the coupling, neither edge is a threefold level that lies clear of the other bands, so no split-off energy is given.", "Spins at the valence edge: the band's two branches lie within 1 meV of each other. Near the zone-boundary point k = (0.5, 0, 0) they have no splitting that is linear in k, or one with a coefficient under 0.05 eV Å. The fit gives about 0.005, which is too small to be resolved here.", "Spins at the conduction edge: the band's two branches lie within 1 meV of each other. The edge lies 0.083 Å⁻¹ from the zone-boundary point k = (0, 0.5, 0), where time reversal makes them meet, and 4.7 meV lower than the band there. That is more than the splitting, so the edge has been moved by something else, and no linear coefficient describes it."]}, "run_times": {"this_property": ["r²SCAN single point, 2 runs (64 atoms): 11 s (18 k-points) and 46 s (72 k-points) on 16 vCPUs (Intel Xeon).", "r²SCAN single point with band energies, 3 runs (64 atoms, 18 k-points): from 12 s (bands at 8 k-points) to 24 s (bands at 56 k-points) on 16 vCPUs, summing to 51 s.", "r²SCAN+SOC single point with band energies (64 atoms, 18 k-points, with a search for the band edges over many further k-points): 3.3 min on 16 vCPUs (Intel Xeon).", "Together these used 81 vCPU-minutes."]}}